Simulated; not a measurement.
{"formula": "Ce2Ni5Zn2", "space_group": "R-3m", "property": "plasma frequency and Fermi velocity", "method": {"name": "r²SCAN", "program": "The DFT code and BoltzTraP2 26.3.1", "known_error": "In our tests on 28 metals, its plasma frequencies missed the measured ones by 13% in the median and were mostly too high, most of all in the magnets Fe and FeSn, at 1.7 and 2.6 times the measured."}, "notes": ["BoltzTraP2 interpolated the bands from 4449 irreducible k-points. The sums over the Fermi surface are at 300 K, without spin–orbit coupling, averaged over magnetic domains. The plasma frequency is Drude's, unscreened. All electrons are taken to have one mean free path λ, which isn't calculated. Correlations that make electrons heavier are left out.", "These are the figures of the magnetic order that is given, and can change much with that order.", "Where Ce's 4f states lie at the Fermi level, their correlation can make the real velocity and plasma frequency far lower.", "The remaining notes are on the crystal's structure and ground state.", "r²SCAN leaves the 4f electron of trivalent Ce at the Fermi level, which can make an insulator a metal. A partly filled 4f shell has several states in r²SCAN, and a calculation can end in one that is up to 0.1 eV per atom above the lowest.", "r²SCAN can give a metal moments that are too large, or that the real one lacks, and can choose the wrong order."], "caution": "The crystal's structure or ground state is in some doubt; see the notes after the results.", "structure": {"cell": {"a": 5.01, "c": 36.908}, "sites": [["Ce", "6c", 0, 0, 0.3548], ["Ce", "6c", 0, 0, 0.4432], ["Ni", "6c", 0, 0, 0.1106], ["Ni", "6c", 0, 0, 0.2231], ["Ni", "18h", 0.1658, 0.8342, 0.723], ["Zn", "3a", 0, 0, 0], ["Zn", "9d", 0.5, 0, 0.5]], "relaxed_in": "r²SCAN", "starting_structure": "a measured one from the Crystallography Open Database"}, "values": {"plasma_frequency_eV": 2.13, "rms_fermi_velocity_1e5_m_per_s": 1.56, "resistivity_times_mean_free_path_1e-16_ohm_m2": 21.1, "lowest_plasma_frequency_eV": 1.9, "highest_plasma_frequency_eV": 2.24, "resistivity_times_mean_free_path_along_best_axis_1e-16_ohm_m2": 19.1, "resistivity_times_mean_free_path_along_worst_axis_1e-16_ohm_m2": 26.6, "spin_polarisation_of_current_percent": -41}, "ground_state": {"method": "r²SCAN", "program": "dft", "energy_above_hull_meV_per_atom": 42, "magnetic_order": "ferromagnetic", "kind_of_order_is_decided_in_this_method": false}, "notes_on_the_results": {"notes": ["The plasma frequency is 2.24 eV in the ab plane and 1.90 along c, with a root mean square of 2.13.", "The resistivity times λ is 19.1 × 10⁻¹⁶ Ω m² in the ab plane and 26.6 along c, with a harmonic mean of 21.1.", "The mean plasma frequency is 1.16 eV for the majority spin and 1.79 eV for the minority spin, which add in squares. In these sums the two spins have 0.80 and 0.27 states per eV and atom, with root-mean-square velocities of 0.97 and 2.61 × 10⁵ m/s. With one relaxation time, the current's spin polarisation is 41%, in favour of the minority spin.", "The remaining notes are on the crystal's structure and ground state.", "The magnetic order is undecided, since the lowest states are too close to rank with confidence."]}, "run_times": {"this_property": ["r²SCAN single point with band energies, 34 runs (18 atoms, 336 k-points, spin-polarised): from 74 s (bands at 201 k-points) to 2.6 min (bands at 296 k-points) on 16 vCPUs, summing to 65 min.", "BoltzTraP2, band interpolation and Boltzmann transport, 4 runs (18 atoms, 31 bands): from 9 s (86 irreducible k-points) to 22 s (1,587 irreducible k-points) on 4 vCPUs (AMD EPYC), summing to 49 s.", "BoltzTraP2, band interpolation and Boltzmann transport (18 atoms, 31 bands, 4,449 irreducible k-points): 1.9 min on 32 vCPUs (AMD EPYC).", "Together these used 19 vCPU-hours."]}}